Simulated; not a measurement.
{"formula": "FeCo4", "space_group": "I4/mmm", "property": "optical response and colour of a metal", "method": {"name": "r²SCAN", "program": "dft", "known_error": "In our tests on 21 metals, its reflectance near 633 nm missed the measured one by 4 percentage points in the median, but by 19 to 28 in copper, TiN and AuAl₂, and in an earlier test by 38 in VN."}, "notes": ["The spectrum is that of independent particles, without local fields or spin–orbit coupling. The free electrons' damping isn't calculated, but taken as 0.1 eV. The transitions between bands are smeared by 0.1 eV, and their lifetimes, which would smooth peaks and dips, are left out.", "A reflectance is a flat surface's at normal incidence, and the colour is that of its mirror reflection in daylight. They and ε are means over polarisations. The film is free-standing and has that mean ε, and the sunlight is AM1.5G. The sphere is far smaller than the wavelength, and a value for a range is a mean over photon energy. The dip is the lowest clear local minimum from 390 to 750 nm, and its place is only rough.", "These are the figures of the magnetic order that is given, and can change much with that order. The plasma energy and colour can be far off if the moments are false.", "The lowest plasmon is taken as the first energy at which ε₁ rises through zero with an ε₂ under 2, or under 5 if that zero is sharp. The strongest peak of energy loss can lie far higher. Over 8 eV ε₁ often grazes zero, so the plasmon can be many eV wide, and another zero could have counted. Its energy hasn't been tested against measurement.", "The remaining notes are on the crystal's structure and ground state.", "r²SCAN puts the magnetic metals Cr, Fe and Co too low in energy beside many of their compounds, so one that has been made can seem unstable, most of all where that element is among its competing phases.", "r²SCAN can give a metal moments that are too large, or that the real one lacks, and can choose the wrong order."], "values": {"unscreened_plasma_energy_of_free_electrons_eV": 7.49, "least_unscreened_plasma_energy_over_polarisations_eV": 7.15, "polarisation_of_plasmon_and_onset": "none, as they are those of the mean ε", "lowest_plasmon_eV": 15.51, "interband_onset_eV": null, "reflectance_percent": {"450 nm": 53, "550 nm": 50, "633 nm": 48, "650 nm": 49}, "permittivity_at_633_nm": {"ε1": -0.86, "ε2": 13}, "dip_in_reflectance": {"wavelength_nm": 620, "reflectance_percent": 48}, "interband_ε2": {"0.5 eV": 70, "0.75 eV": 27, "1 eV": 19, "1.25 eV": 9.3, "1.5 eV": 8.2, "2 eV": 13, "3 eV": 18, "5 eV": 4.3}, "plasmonic_quality_−ε1/ε2_at_633_nm": 0.06, "colour_CIELAB": {"L*": 76, "a*": -1, "b*": -3, "C*": 3}, "sunlight_absorbed_by_an_opaque_piece_percent": 31, "daylight_through_a_10_nm_film_percent": 27, "width_of_hyperbolic_range_eV": 0.0, "absorption_of_a_small_sphere_in_water_um2_per_um3": {"400 to 700 nm": 15, "700 to 1350 nm": 5.3}, "mean_interband_ε2_from_800_to_2500_nm": 22}, "structure": {"cell": {"a": 2.811, "c": 14.125}, "sites": [["Fe", "2a", 0, 0, 0], ["Co", "4e", 0, 0, 0.202], ["Co", "4e", 0, 0, 0.3995]], "relaxed_in": "r²SCAN", "starting_structure": "a calculated one from the Alexandria database"}, "ground_state": {"method": "r²SCAN", "program": "dft", "energy_above_hull_meV_per_atom": 4, "magnetic_order": "ferromagnetic"}, "notes_on_the_results": {"notes": ["The free electrons' plasma energy is 7.49 eV (7.7 across c and 7.1 along c). The mean ε₁ first rises through zero at 2.03 eV, but with an ε₂ of 14 that is too damped to count as a plasmon. The lowest zero that is sharp, or has little loss, is the plasmon at 15.51 eV.", "Up to 8 eV, the mean ε₂ of the transitions between bands has local peaks of 19 at 3.1 eV and 6.9 at 7.2 eV. It is already over 1 at 0.3 eV, the lowest energy that is looked at, so no onset is given. A clear window, in which it stays under 1 just above the plasmon, is looked for only where the plasmon lies under 5 eV.", "At 633 nm, depending on the polarisation, it reflects 49% across c and 47% along c, a contrast of 2 points.", "Between 0.5 and 5 eV, a small sphere of it in water absorbs with its most prominent peak at 1.81 eV, where its cross-section for each volume is 17 μm² per μm³ and ε is −3.6 + 11i for the polarisation that absorbs most. By 5 eV that cross-section has risen further, to 118. The sphere's plasmon needs ε₁ near −3.5 and a small ε₂.", "From 2.38 eV to 2.63 eV, ε₁ is negative for one polarisation and positive for another, and that is the widest of several such stretches. But to count as hyperbolic it has to be larger in size than ε₂ in both, and no such range is 0.05 eV wide. Within that stretch it comes nearest at 2.53 eV, where ε is −1.6 + 18i across c and 2.0 + 20i along c."]}, "run_times": {"this_property": ["r²SCAN single point with independent-particle optics (5 atoms, 1,600 k-points, 95 bands, k·p interpolation between the k-points, spin-polarised): 3.2 min on 4 vCPUs (AMD EPYC)."]}}